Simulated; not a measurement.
{"material": "amorphous Hf₅₈Al₄₂ oxide", "family": "amorphous high-κ oxides", "design": {"base": "Hf", "second": "Al", "second_percent": 42, "third": null, "third_percent": 0, "fourth": null, "fourth_percent": 0, "nitrogen": 0}, "nominal_atomic_percent": {"Al": 15.05, "Hf": 20.79, "O": 64.16}, "method": "One cell of this glass, which learned potentials quenched from the melt and DFT then relaxed. One cell's values scatter about the glass's. Springs kept the hot anions from pairing. So fast a quench leaves more disorder than a real glass has, and the composition may really crystallise or unmix. VASP then calculated the cells in r²SCAN+rVV10 at one k-point, without spin. A cell counts as relaxed if no force is over 0.15 eV/Å. A learned potential proposes how the ions follow a strain or a field, and directions in which it slides are pinned. That can leave one cell's modulus a fifth too high. The moduli are Voigt's averages, an upper bound. Neighbours are counted within 1.32 times the cation's usual distance to its three nearest anions, and their means are over the cations. The mean bond length averages each kind of bond's median. The formation energy is from the elements' crystals and molecules, whose runs had their own cutoff and k-meshes, with no correction. The electrons' responses are plain r²SCAN's. The spectrum is of independent electrons on a finer mesh, with the empty bands raised by HSE06's shift. Tauc's line is fitted where α is 30,000 to 200,000 per cm, and no gap is given where it ends well below the cells' lowest transitions. The index is at 633 nm, from ε∞ in a finite field, with that spectrum's dispersion.", "check_against_measurements": {"summary": "Against measurements on dense films and bulk glasses of oxides and oxynitrides, this method's mean error, and its root-mean-square error in a change, were: density 1% low and 5% (45 cases); Young's modulus 18% low and 21% (29 cases); index 1% high and 3% (34 cases); dielectric constant κ 3% low and 37% (76 cases); Tauc gap 13% low and 23% (31 cases, and 1 with no value). Over amorphous materials of all sorts, they were 1% high and 2% for 50 bond lengths, and 1% high and 13% for 53 coordination numbers. No formation energy or thermal conductivity was compared.", "properties": {"density": {"bar": "met", "least_change_taken_as_resolved": "12%"}, "Young's modulus": {"bar": "missed, with an error in a change of 21% (23% among films), against a bar of 11% and 64% for predicting no change", "least_change_taken_as_resolved": "26%"}, "refractive index": {"bar": "missed, with an error in a change of 4.1% among films, against a bar of 3.5% and 19% for predicting no change", "least_change_taken_as_resolved": "7%"}, "dielectric constant κ": {"bar": "missed, with an error in a change of 37% (45% among films), against a bar of 15% and 90% for predicting no change", "least_change_taken_as_resolved": "57%"}, "Tauc gap": {"bar": "missed, with an error in a change of 23%, against a bar of 9% and 39% for predicting no change", "least_change_taken_as_resolved": "26%"}, "mean bond length": {"bar": "missed, with an error in a change of 2.7% among films, against a bar of 2% and 22% for predicting no change", "least_change_taken_as_resolved": "4%"}, "mean coordination number": {"bar": "missed, with an error in a change of 13% (15% among films), against a bar of 10% and 69% for predicting no change", "least_change_taken_as_resolved": "17%"}}}, "atoms_in_the_cell": {"Al": 16, "Hf": 21, "O": 66}, "density_g_per_cm3": 7.434, "youngs_modulus_gpa": 146.534, "mean_coordination": 5.784, "mean_bond_length_angstrom": 2.005, "formation_energy_ev_per_atom": -3.528, "bulk_modulus_gpa": 141.301, "shear_modulus_gpa": 55.206, "failures": [], "structure_from_the_learned_potential": {"cubic_cell_side_angstrom": 10.548, "positions_angstrom": {"Al": [[7.845, 9.119, 7.299], [4.384, 2.239, 8.594], [8.336, 0.812, 3.211], [3.197, 2.015, 0.842], [0.346, 3.008, 0.455], [4.641, 5.229, 8.219], [1.368, 2.051, 8.529], [0.133, 9.901, 7.113], [9.207, 0.63, 9.631], [1.742, 8.532, 4.222], [7.774, 3.14, 10.211], [3.623, 7.305, 9.389], [10.074, 2.545, 4.78], [6.202, 1.083, 0.776], [3.768, 6.122, 4.474], [8.001, 9.022, 0.899]], "Hf": [[9.356, 4.27, 7.319], [2.321, 3.765, 3.453], [5.121, 4.779, 0.616], [4.857, 3.191, 5.752], [7.499, 6.547, 9.295], [2.384, 0.795, 5.649], [10.033, 5.58, 4.166], [7.482, 1.524, 6.881], [7.219, 3.674, 2.836], [1.108, 5.632, 8.645], [1.922, 6.253, 1.391], [5.543, 9.621, 9.156], [0.711, 8.876, 10.479], [3.807, 9.206, 1.754], [4.838, 8.568, 5.898], [9.467, 5.595, 0.879], [6.515, 7.401, 2.783], [9.259, 8.741, 4.418], [6.982, 5.894, 5.694], [0.941, 0.461, 2.537], [5.009, 0.643, 3.804]], "O": [[2.787, 10.25, 3.553], [3.34, 4.518, 5.092], [0.926, 4.709, 0.064], [8.184, 6.995, 4.297], [9.649, 0.78, 2.053], [8.686, 4.755, 5.439], [7.361, 8.537, 8.929], [6.351, 2.969, 0.972], [0.713, 3.662, 8.185], [0.137, 1.641, 9.832], [8.92, 0.18, 7.911], [7.791, 1.339, 10.372], [9.529, 5.98, 9.406], [4.372, 8.432, 7.85], [7.994, 9.048, 2.68], [5.042, 7.676, 1.626], [9.238, 3.5, 0.681], [9.363, 9.634, 10.544], [4.365, 0.811, 1.614], [7.736, 5.629, 7.555], [2.37, 7.974, 2.414], [9.382, 8.756, 6.476], [6.706, 1.163, 2.611], [0.384, 7.269, 4.476], [4.214, 10.44, 5.688], [8.733, 2.555, 3.64], [5.829, 2.51, 7.448], [1.342, 9.58, 5.741], [0.617, 3.961, 4.73], [3.769, 3.523, 1.58], [8.629, 5.117, 2.688], [5.419, 6.438, 9.276], [1.787, 7.27, 9.882], [0.093, 5.842, 7.023], [5.348, 9.238, 3.595], [6.279, 4.139, 4.523], [3.069, 5.576, 2.965], [9.269, 2.44, 6.306], [6.182, 1.625, 5.148], [3.149, 7.657, 5.084], [1.88, 10.187, 0.913], [5.296, 5.067, 6.65], [0.684, 9.323, 8.64], [3.605, 2.173, 4.27], [4.686, 3.861, 9.302], [2.794, 2.037, 9.646], [6.767, 7.938, 6.332], [0.059, 7.244, 1.169], [1.557, 2.346, 1.662], [7.864, 7.229, 0.816], [7.27, 4.885, 10.398], [6.13, 5.387, 2.251], [3.344, 2.223, 7.051], [3.568, 6.002, 0.28], [6.473, 10.313, 7.325], [8.557, 0.083, 4.805], [0.926, 1.539, 4.328], [8.206, 3.009, 8.473], [5.434, 6.767, 4.507], [1.03, 0.975, 7.194], [0.656, 4.995, 2.485], [6.438, 9.808, 0.519], [3.931, 8.895, 10.243], [5.201, 1.003, 9.616], [3.062, 5.97, 8.157], [0.284, 9.345, 3.341]]}}, "structure_relaxed_by_dft": {"cubic_cell_side_angstrom": 10.536, "positions_angstrom": {"Al": [[7.862, 9.088, 7.416], [4.332, 2.185, 8.563], [8.516, 1.169, 2.757], [3.159, 2.083, 0.809], [0.131, 2.836, 0.694], [4.52, 5.16, 8.168], [1.306, 2.044, 8.538], [0.173, 9.882, 7.024], [9.155, 0.691, 9.712], [1.781, 8.469, 4.106], [7.696, 3.158, 10.186], [3.569, 7.249, 9.393], [10.008, 2.363, 4.636], [6.1, 1.057, 0.795], [3.725, 6.055, 4.465], [7.899, 8.899, 0.668]], "Hf": [[9.397, 4.111, 7.189], [2.409, 3.518, 3.522], [5.058, 4.792, 0.532], [4.943, 3.067, 5.709], [7.403, 6.499, 9.077], [2.494, 0.729, 5.598], [9.993, 5.585, 4.149], [7.478, 1.489, 7.063], [7.142, 3.923, 2.751], [0.982, 5.625, 8.647], [1.796, 6.176, 1.379], [5.526, 9.575, 9.176], [0.651, 8.866, 10.444], [3.6, 9.375, 1.666], [4.99, 8.417, 6.006], [9.334, 5.673, 0.842], [6.68, 7.415, 2.956], [9.299, 8.85, 4.234], [6.991, 5.78, 5.781], [0.891, 0.45, 2.63], [5.452, 0.237, 3.975]], "O": [[2.7, 10.164, 3.494], [3.443, 4.384, 5.057], [0.854, 4.631, 0.022], [8.104, 7.121, 4.491], [9.869, 1.318, 1.651], [8.645, 4.693, 5.356], [7.462, 8.575, 9.125], [6.282, 2.993, 1.054], [0.74, 3.642, 8.054], [0.077, 1.708, 9.791], [8.823, 0.165, 8.041], [7.701, 1.373, 10.429], [9.45, 6.075, 9.353], [4.309, 8.398, 7.925], [8.097, 8.891, 2.515], [5.197, 8.827, 2.719], [9.063, 3.611, 0.727], [9.351, 9.713, 0.111], [4.316, 0.852, 1.494], [7.709, 5.221, 7.579], [2.401, 7.899, 2.331], [9.232, 9.074, 6.28], [6.801, 0.96, 2.543], [0.301, 7.338, 4.429], [4.212, 10.206, 5.604], [8.694, 2.811, 3.441], [5.833, 2.506, 7.501], [1.247, 9.59, 5.561], [0.535, 3.913, 4.601], [3.729, 3.58, 1.596], [8.366, 5.504, 2.702], [5.32, 6.359, 9.238], [1.762, 7.244, 9.881], [10.536, 5.793, 6.953], [6.495, 9.281, 4.782], [6.248, 4.126, 4.474], [2.722, 5.506, 3.104], [9.187, 2.295, 6.181], [6.389, 1.529, 5.228], [3.174, 7.635, 5.049], [1.78, 10.248, 0.876], [5.255, 4.982, 6.647], [0.533, 9.161, 8.549], [3.815, 1.996, 4.263], [4.547, 3.815, 9.28], [2.764, 1.985, 9.591], [6.833, 7.557, 6.921], [10.535, 7.279, 1.065], [1.609, 2.349, 1.711], [7.681, 7.144, 0.701], [7.122, 4.858, 10.267], [5.882, 5.613, 2.198], [3.431, 2.093, 6.966], [3.587, 6.114, 0.421], [6.427, 10.182, 7.358], [9.424, 0.471, 4.102], [1.177, 1.69, 4.285], [8.301, 2.879, 8.498], [5.439, 6.731, 4.616], [1.098, 0.912, 7.189], [0.28, 5.085, 2.346], [6.377, 9.788, 0.502], [4.004, 8.735, 10.344], [5.178, 0.966, 9.563], [2.965, 5.921, 8.176], [0.301, 9.182, 2.971]]}}, "run_times": ["melt and quench on the learned potential PET-MAD-S 1.6 (with VASP's single points, to correct its pressure), 4 runs (98 to 103 atoms): 2,919 to 6,478 s each on 4 vCPUs (AMD EPYC, Intel Xeon).", "r²SCAN+rVV10 relaxation in VASP, 6 runs (98 to 103 atoms): 214 to 1,431 s each on 16 vCPUs (AMD EPYC, Intel Xeon).", "r²SCAN response to a field in VASP, 4 runs (98 to 103 atoms): 679 to 1,940 s each on 16 vCPUs (AMD EPYC).", "r²SCAN+rVV10 force constants in VASP, 4 runs (98 to 103 atoms): 515 to 835 s each on 16 vCPUs (AMD EPYC, Intel Xeon).", "r²SCAN+rVV10 elastic constants in VASP, 6 runs (98 to 103 atoms): 656 to 1,142 s each on 16 vCPUs (AMD EPYC, Intel Xeon).", "HSE06 levels in VASP, 4 runs (98 to 103 atoms): 139 to 243 s each on 16 vCPUs (AMD EPYC, Intel Xeon).", "r²SCAN optical spectrum in VASP, 4 runs (98 to 103 atoms): 424 to 606 s each on 16 vCPUs (AMD EPYC, Intel Xeon).", "melt and quench on the learned potential PET-MAD-S 1.6, 2 runs (103 atoms): 4,311 to 4,903 s each on 4 vCPUs (Intel Xeon)."]}